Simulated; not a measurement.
{"formula": "ScRhCu2", "space_group": "I4/mmm", "property": "Bader charges", "method": {"name": "r²SCAN, with Bader's analysis of the density", "program": "our DFT code", "known_error": "In our tests on over 100 crystals, our DFT code's and VASP's mean charges of an element differed by 0.01 e in the median, and by about 0.3 e at most, in perchlorates, where our DFT code's match a calculation with all the electrons."}, "notes": ["A Bader charge is not an oxidation state: in a salt it's usually smaller, and in an alloy it also counts how the atoms share the space.", "Our own script averages the atoms' charges, and gives any maximum of the density on a bond between two like atoms of a non-metal or metalloid to those atoms.", "Electrons between the atoms, as in an electride, count as an atom's unless the density has a maximum there."], "values": {"mean_charges_e": {"Sc": 1.54, "Rh": -0.99, "Cu": -0.27}, "mean_basin_volumes_Å3": {"Sc": 9.6, "Rh": 18.8, "Cu": 13.7}}, "structure": {"cell": {"a": 3.675, "c": 8.246}, "sites": [["Sc", "2a", 0, 0, 0], ["Rh", "2b", 0, 0, 0.5], ["Cu", "4d", 0, 0.5, 0.25]], "relaxed_in": "r²SCAN", "starting_structure": "a calculated one from the Alexandria database"}, "ground_state": {"method": "r²SCAN", "program": "our DFT code", "energy_above_hull_meV_per_atom": 69, "magnetic_order": "none"}, "run_times": {"this_property": ["Our DFT code, r²SCAN single point with Bader charges (4 atoms, 3,888 k-points): 27 s on 4 vCPUs (Intel Xeon)."]}}